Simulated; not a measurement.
{"formula": "Ca2Pd3AuSb4", "space_group": "P-4m2", "property": "relaxed structure and formation energy", "method": {"name": "r²SCAN", "program": "dft", "known_error": "On compounds other than oxides and halides in our tests, it missed measured formation enthalpies by 0.06 eV per atom and volumes by 1.6% on average. Its competing phases and elements may have used any of our builds. Put on one zero, their energies agreed within 0.13 meV per atom in nine of ten, but about one magnetic run in fifty ended in another state."}, "notes": ["A learned potential took the relaxation's first steps, and DFT finished it. No distortion of lower symmetry was looked for, except any that an order of spins or orbitals brings, so the crystal may be unstable against one.", "The values with spin–orbit coupling rest on a further run, with no atom moved. All the others leave it out.", "The hull is built from a list of measured and predicted phases of these elements, in the same method. Most of those were relaxed by a learned potential and then loosely by DFT, which in a few left the potential's cell as it was.", "In our tests the cohesive energies of 22 transition metals missed by 0.4 eV per atom on average, and a compound carries its elements' errors in proportion.", "The states at the Fermi level are averaged over about 0.1 eV.", "A label such as Pd1 counts that element's sites, in the structure's order.", "Our list of phases has no other structure of this formula, so none was compared."], "values": {"formation_energy_eV_per_atom": -0.686, "energy_above_hull_meV_per_atom": 67, "cohesive_energy_eV_per_atom": 3.69, "band_gap_eV": 0.0, "states_at_fermi_level_per_eV_per_atom": 0.32, "unenhanced_sommerfeld_coefficient_mJ_per_K2_per_mol_of_atoms": 0.75, "density_g_per_cm3": 7.79, "volume_Å3_per_atom": 23.08, "magnetic_order": "none", "formation_energy_with_spin_orbit_eV_per_atom": -0.683, "band_gap_with_spin_orbit_eV": 0.0, "states_at_fermi_level_with_spin_orbit_per_eV_per_atom": 0.32, "dimensions_of_bonding": 3, "is_polar": false, "nearest_neighbours_Å": {"Pd–Sb": 2.59, "Au–Sb": 2.74, "Ca–Sb": 3.41}, "neighbours": {"Ca": "8 Sb (4 at 3.41 and 4 at 3.71 Å), 6 Pd (2 at 3.47 and 4 at 3.55 Å) and 2 Au at 3.47 Å [1 more Sb at 4.14 Å]", "Pd1": "4 Sb at 2.74 Å, 4 Au at 3.23 Å and 4 Ca at 3.47 Å", "Pd2": "5 Sb (1 at 2.59 and 4 at 2.70 Å) and 4 Ca at 3.55 Å", "Au": "4 Sb at 2.74 Å, 4 Pd at 3.23 Å and 4 Ca at 3.47 Å", "Sb1 and Sb2": "4 Pd at 2.70 Å, 4 Sb at 3.23 Å and 4 Ca at 3.71 Å [distorted cuboctahedron]", "Sb3": "3 Pd (1 at 2.59 and 2 at 2.74 Å), 2 Au at 2.74 Å and 4 Ca at 3.41 Å"}, "lowest_mixture_of_other_formulas": [{"formula": "PdSb", "space_group": "P6_3/mmc", "share_of_atoms": 0.4, "formation_energy_eV_per_atom": -0.429, "structure_is_from": "the Materials Project"}, {"formula": "CaPdSb", "space_group": "Pnma", "share_of_atoms": 0.3, "formation_energy_eV_per_atom": -1.014, "structure_is_from": "the Materials Project"}, {"formula": "CaAuSb", "space_group": "P6_3mc", "share_of_atoms": 0.3, "formation_energy_eV_per_atom": -0.924, "structure_is_from": "OQMD"}], "energy_above_that_mixture_meV_per_atom": 67}, "structure": {"cell": {"a": 4.565, "c": 11.078}, "sites": [["Ca", "2g", 0, 0.5, 0.2365], ["Pd", "1a", 0, 0, 0], ["Pd", "2g", 0, 0.5, 0.6296], ["Au", "1b", 0.5, 0.5, 0], ["Sb", "1c", 0.5, 0.5, 0.5], ["Sb", "1d", 0, 0, 0.5], ["Sb", "2g", 0, 0.5, 0.863]], "relaxed_in": "r²SCAN", "before_relaxation": {"source": "a calculated one from the Alexandria database", "space_group": "P-4m2", "cell": {"a": 4.583, "c": 11.233}, "sites": [["Ca", "2g", 0, 0.5, 0.2352], ["Pd", "1a", 0, 0, 0], ["Pd", "2g", 0, 0.5, 0.6313], ["Au", "1b", 0.5, 0.5, 0], ["Sb", "1c", 0.5, 0.5, 0.5], ["Sb", "1d", 0, 0, 0.5], ["Sb", "2g", 0, 0.5, 0.8627]]}}, "notes_on_the_results": {"notes": ["The formation energy is relative to fcc Ca, fcc Pd (ferromagnetic in r²SCAN, unlike the real metal; the moments lower that metal by about 10 meV per Pd atom), fcc Au and rhombohedral Sb.", "No lower state came from starting with parallel spins."]}, "run_times": {"relaxation_and_ground_state": ["The learned potential PET-MAD, first guess at the structure, which DFT may not use (10 atoms): 11 s on 4 vCPUs (Intel Xeon).", "r²SCAN single point, 5 runs (10 atoms): from 13 s (128 k-points, light settings) to 29 s (384 k-points) on 4 vCPUs (AMD EPYC), summing to 1.7 min.", "r²SCAN relaxation (10 atoms, 192 k-points, 5 steps): 16 s on 16 vCPUs (AMD EPYC).", "r²SCAN single point with band energies (10 atoms, 196 k-points, bands at 111 k-points): 16 s on 16 vCPUs (AMD EPYC).", "r²SCAN single point with density of states (10 atoms, 147 k-points, 1,176-point k-mesh for the density of states): 18 s on 16 vCPUs (AMD EPYC).", "r²SCAN+SOC single point with density of states (10 atoms, 147 k-points, 1,176-point k-mesh for the density of states): 58 s on 16 vCPUs (AMD EPYC).", "Together these used 36 vCPU-minutes."]}}